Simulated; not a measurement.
{"formula": "KGaPaCl6", "space_group": "P-31c", "property": "band gap", "method": {"name": "HSE06, without phonons or spin–orbit coupling", "program": "dft", "known_error": "We have no test on such magnets, and in our tests on four magnetic dioxides of actinides HSE06 missed the measured gap by 0.3 eV on average."}, "notes": ["Spin–orbit coupling, which is left out, splits a partly filled f shell, and may change this gap markedly.", "The remaining notes are on the crystal's structure and ground state.", "Few compounds of Pa have been made, so a missing competing phase is likelier than usual.", "A partly filled 5f shell has several states in r²SCAN, and a calculation can end in one that is up to 0.1 eV per atom above the lowest, with another gap and another ranking of the magnetic orders.", "r²SCAN puts the filled 5f levels of protactinium too high and the empty ones too low, so the real gap may be much wider than r²SCAN's, as it was by 1.5 to 2 eV in our tests of three dioxides.", "r²SCAN+rVV10 can choose the wrong magnetic order, or give one to a crystal that really has none."], "caution": "The crystal's structure or ground state is in some doubt; see the notes after the results.", "structure": {"cell": {"a": 7.43, "c": 12.184}, "sites": [["K", "2b", 0, 0, 0], ["Ga", "2c", "1/3", "2/3", 0.25], ["Pa", "2d", "2/3", "1/3", 0.25], ["Cl", "12i", 0.0322, 0.3764, 0.6282]], "relaxed_in": "r²SCAN+rVV10", "starting_structure": "a calculated one from the Alexandria database"}, "values": {"band_gap_eV": 3.47, "gap_type": "direct", "valence_top_at": "M", "conduction_bottom_at": "M", "least_direct_gap_eV": 3.47, "band_gap_with_spin_orbit_eV": null}, "ground_state": {"method": "r²SCAN+rVV10", "program": "dft", "energy_above_hull_meV_per_atom": 70, "band_gap_eV": 1.36, "band_gap_with_spin_orbit_eV": 1.08, "magnetic_order": "ferromagnetic", "kind_of_order_is_decided_in_this_method": false}, "notes_on_the_results": {"notes": ["Both edges belong to the majority spin.", "The valence bands are as high at Γ, to within 0.01 eV.", "HSE06 with spin–orbit coupling isn't set up here for magnets. The change that the coupling makes in r²SCAN+rVV10 would leave a gap of 3.20 eV, but what it does to this partly filled shell there needn't hold in HSE06.", "The remaining notes are on the crystal's structure and ground state.", "The ground state's moments on protactinium are the spins alone, without the orbital moments that spin–orbit coupling brings. The real moments on protactinium, and their order, may be quite different, or they may vanish.", "The magnetic order is undecided, since the lowest states are too close to rank with confidence. The spins lie 7.4 Å or more apart and hardly couple, so they would be paramagnetic at all but the lowest temperatures."]}, "run_times": {"this_property": ["HSE06 single point with band energies (18 atoms, 18 k-points, bands at 2 k-points, spin-polarised): 4.5 min on 16 vCPUs (Intel Xeon).", "HSE06 single point with band energies (18 atoms, 18 k-points, bands at 2 k-points, spin-polarised): 2.8 min on 32 vCPUs (Intel Xeon).", "PBEsol+U single point, 2 runs (18 atoms, 2×2×2 k-mesh, spin-polarised): 25 to 31 s each on 4 vCPUs (Intel Xeon).", "PBEsol+U search for the lowest filling of the orbitals (18 atoms, 2×2×2 k-mesh, spin-polarised, light settings): 22 s on 4 vCPUs (Intel Xeon).", "Together these used 2.8 vCPU-hours."]}}